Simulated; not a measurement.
{"formula": "TiAuZnAl", "space_group": "Pmmm", "property": "Mössbauer parameters", "of": {"nucleus": "197Au"}, "method": {"name": "r²SCAN", "program": "dft", "known_error": "Those of linear gold(I) were 11 to 38% too small, and those of square-planar gold(III) up to 1.9 mm/s off, most of all where the measured one is near zero. These runs use the DFT code's usual PAW data, as the ground state did."}, "notes": ["The hyperfine field rests on the calculated magnetic order, leaves out its orbital and dipolar parts, which can be as large, and isn't given as a value. It has hardly been tested at this nucleus, and may be several times off.", "Spin–orbit coupling is left out, which can move the gradients at and beside Au. In our tests it moved some heavy elements' by next to nothing, and Bi's in Bi₂Se₃ by over half.", "The gradients are those of the magnetic state, whose order, uneven filling of the orbitals or slight distortion can give a site a gradient or an asymmetry that the structure's symmetry forbids.", "The line was fitted to shifts from −1.47 to +2.45 mm/s, so one outside that range may be further off."], "caution": "The crystal's structure or ground state is in some doubt; see the notes after the results.", "structure": {"cell": {"a": 3.897, "b": 4, "c": 4.011}, "sites": [["Ti", "1a", 0, 0, 0], ["Au", "1g", 0, 0.5, 0.5], ["Zn", "1f", 0.5, 0.5, 0], ["Al", "1d", 0.5, 0, 0.5]], "relaxed_in": "r²SCAN", "starting_structure": "a calculated one from the Alexandria database"}, "values": {"sites": {"Au": {"isomer_shift_mm_per_s": null, "quadrupole_splitting_mm_per_s": 1.63, "Vzz_1e21_V_per_m2": 14.5, "asymmetry": 0.61, "Vzz_axis": "along a", "contact_hyperfine_field_T": null}}}, "ground_state": {"method": "r²SCAN", "program": "dft", "energy_above_hull_meV_per_atom": 28, "magnetic_order": "antiferromagnetic"}, "notes_on_the_results": {"notes": ["The parameters are for atoms at rest. Velocities are for the γ ray of 77.3 keV. The splitting has the sign of eQVzz, for the ground level's tabulated quadrupole moment Q of +547 mb (Stone, IAEA, INDC(NDS)-0833, 2021).", "At Au the isomer shift comes out as +4.50 mm/s.", "At Au the calculation gives a contact hyperfine field of size 14.1 T.", "By Löwdin's projections in the DFT code, Au's d orbitals hold 9.58 electrons, and dxy + dx²−y² − (dxz + dyz)/2 − dz² is −0.05, with z along the axis of Vzz. These counts move charge from anions to cations, so they compare only between sites with like neighbours, and to about 0.03 electron. A positive imbalance makes Vzz more positive, but uneven p orbitals, which aren't counted, often outweigh it.", "The isomer shift is against a source in Pt, from the density at the nucleus by a straight line that is fitted to the measured shifts of 12 sites. It misses those by nearly a fifth of their range, so the shift isn't given as a value.", "The remaining notes are on the crystal's structure and ground state.", "Only some starts reach its moments, and DFT often gives such a metal moments that the real one lacks, so this one's may not be real."]}, "run_times": {"this_property": ["r²SCAN single point with electric field gradients (8 atoms, 3,150 k-points, spin-polarised): 85 s on 16 vCPUs (Intel Xeon).", "r²SCAN single point with electric field gradients on a coarser k-mesh as a check (8 atoms, 1,452 k-points, spin-polarised): 61 s on 4 vCPUs (Intel Xeon).", "r²SCAN single point (8 atoms, 1,690 k-points, spin-polarised): 39 s on 16 vCPUs (AMD EPYC).", "Together these used 37 vCPU-minutes."]}}